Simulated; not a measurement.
{"formula": "La2CoRu2", "space_group": "Immm", "property": "magnetic ground state among collinear orders", "method": {"name": "r²SCAN", "program": "dft", "known_error": "On metals of V to Ni other than oxides and halides in our tests, it told rightly whether a magnet has a net moment or is an antiferromagnet in 82 of 96, made strong magnets' net moments 14% too large on average, and gave moments to 13 of 22 that have no magnetic order. Its competing phases and elements may have used any of our builds. Put on one zero, their energies agreed within 0.13 meV per atom in nine of ten, but about one magnetic run in fifty ended in another state."}, "notes": ["The moments are spins alone, and a site's is that within a sphere whose radius is about 0.4 of its atom's shortest bond.", "Moments that are too large can reverse the polarisation's sign, as they do in iron.", "r²SCAN puts the magnetic metals Cr, Fe and Co too low in energy beside many of their compounds, so one that has been made can seem unstable, most of all where that element is among its competing phases.", "In our tests r²SCAN made most magnetic metals' net moments too large, a few by over half. A weak moment can be several times too large, and even a large one may not be real."], "caution": "Some of these results are doubtful; see the notes after them.", "values": {"magnetic_order": "ferromagnetic", "kind_of_order_is_decided_in_this_method": true, "net_moment_μB_per_formula_unit": 2.87, "magnetisation_T": 0.32, "site_moments_μB": {"La": -0.07, "Co": 2.05, "Ru": 0.6}, "spin_polarisation_at_fermi_level_percent": -53, "list_of_orders": [{"order": "parallel spins", "energy_meV_per_magnetic_atom": 0}, {"order": "spins opposed in none of the Co–Co pairs at 3.97 Å, all at 5.70 Å and none at 5.98 Å", "energy_meV_per_magnetic_atom": 18.7}, {"order": "spins opposed in none of the Co–Co pairs at 3.97 Å, half at 5.70 Å and none at 5.98 Å", "energy_meV_per_magnetic_atom": 21}, {"order": "spins opposed in none of the Co–Co pairs at 3.97 Å, half at 5.70 Å and all at 5.98 Å", "energy_meV_per_magnetic_atom": 35}, {"order": "spins opposed in all of the Co–Co pairs at 3.97 Å, half at 5.70 Å and all at 5.98 Å", "energy_meV_per_magnetic_atom": 97}]}, "structure": {"cell": {"a": 3.968, "b": 5.989, "c": 8.859}, "sites": [["La", "4i", 0, 0, 0.3025], ["Co", "2b", 0, 0.5, 0.5], ["Ru", "4g", 0, 0.2463, 0]], "relaxed_in": "r²SCAN", "starting_structure": "a calculated one from the Alexandria database"}, "ground_state": {"method": "r²SCAN", "program": "dft", "energy_above_hull_meV_per_atom": 86}, "notes_on_the_results": {"notes": ["By their coarse meshes of k-points, the list's energies can be several meV off.", "The polarisation is averaged over about 0.1 eV, and is negative since it favours the minority spin.", "This is the lowest state found from eight collinear starts. The list's distances and energies, per Co, are from rougher runs with fewer k-points, on the structure relaxed from parallel spins. With the two compared states relaxed and with the full k-points, the best other state lies 17.2 meV per Co higher. The list leaves out further states, from +101 up."]}}